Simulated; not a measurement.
{"formula": "Sr2Mg6IrPt", "space_group": "Fm-3m", "property": "electric field gradients and quadrupole couplings", "method": {"name": "r²SCAN", "program": "dft", "known_error": "In our tests on 74 crystals, 83 quadrupole couplings of various elements lay typically 10% from the measured ones, and within 25% four times in five, though small ones can be far off."}, "notes": ["The gradients are for atoms at rest. Vzz is the tensor's principal value of largest size. A coupling is the size of eQVzz/h, for the isotope's tabulated quadrupole moment Q (Stone, IAEA, INDC(NDS)-0833, 2021).", "Spin–orbit coupling is left out, which can move the gradients at and beside Ir and Pt. In our tests it moved some heavy elements' by next to nothing, and Bi's in Bi₂Se₃ by over half."], "structure": {"cell": {"a": 10.154}, "sites": [["Sr", "8c", 0.25, 0.25, 0.25], ["Mg", "24e", 0.2489, 0, 0], ["Ir", "4a", 0, 0, 0], ["Pt", "4b", 0.5, 0.5, 0.5]], "relaxed_in": "r²SCAN", "starting_structure": "a calculated one from the Alexandria database"}, "values": {"sites": {"Sr": {"Vzz_1e21_V_per_m2": 0.0}, "Mg": {"Vzz_1e21_V_per_m2": -4.0, "asymmetry": 0.0, "Vzz_axis": "along ⟨100⟩ (along its bonds to Ir and Pt)", "isotope": "25Mg", "quadrupole_coupling_size_MHz": 19.2, "highest_NQR_line_MHz": 5.77}, "Ir": {"Vzz_1e21_V_per_m2": 0.0}, "Pt": {"Vzz_1e21_V_per_m2": 0.0}}}, "ground_state": {"method": "r²SCAN", "program": "dft", "energy_above_hull_meV_per_atom": 70, "magnetic_order": "none"}, "notes_on_the_results": {"notes": ["Among the atoms of Mg, Vzz lies along 3 different directions."]}, "run_times": {"this_property": ["r²SCAN single point with electric field gradients (10 atoms, 12×12×12 k-mesh): 11 s on 16 vCPUs (Intel Xeon).", "r²SCAN single point with electric field gradients (10 atoms, 9×9×9 k-mesh): 10 s on 4 vCPUs (AMD EPYC).", "Together these used 3.6 vCPU-minutes."]}}